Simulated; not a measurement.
{"formula": "ScNiSb", "space_group": "F-43m", "property": "quasiparticle band gap", "method": {"name": "G₀W₀ from r²SCAN with the DFT code's correction for the incomplete basis, without phonons or spin–orbit coupling, but for the values that name the coupling", "program": "The DFT code, with the basis correction from", "known_error": "In our tests on 9 compounds of Fe, Co or Ni, G₀W₀ from r²SCAN with the basis correction and the self-energy's diagonal alone missed 9 measured band gaps by 0.3 eV on average (by 35% in the median) and by 0.4 at worst, and was too wide in 8 and too narrow in 1. Spin–orbit coupling was included in 7 of those tests."}, "notes": ["If the gap lies between d levels of Ni, it is among the least sure in GW, and can change by over 0.5 eV with the functional that GW starts from.", "For the gap with spin–orbit coupling, each band edge is moved as the coupling moves it in r²SCAN.", "Coordinates of k are in the reciprocal axes of the conventional cell."], "values": {"band_gap_eV": 0.46, "gap_type": "indirect", "valence_top_at": "Γ", "conduction_bottom_at": "X", "least_direct_gap_eV": 1.45, "least_direct_gap_at": "near k = (0.18, 0.07, 0)", "numerical_error_eV": 0.25, "quasiparticle_weight_at_valence_top": 0.75, "quasiparticle_weight_at_conduction_bottom": 0.71, "gap_between_the_same_states_in_r²SCAN_eV": 0.36, "gap_between_the_same_states_with_bare_exchange_eV": null, "band_gap_with_spin_orbit_eV": 0.43, "least_direct_gap_with_spin_orbit_eV": 1.42}, "measured": ["Measured: band gap 0.38 eV (Arrhenius fit of resistivity)."], "structure": {"cell": {"a": 6.077}, "sites": [["Sc", "4a", 0, 0, 0], ["Ni", "4c", 0.25, 0.25, 0.25], ["Sb", "4b", 0.5, 0.5, 0.5]], "relaxed_in": "r²SCAN", "starting_structure": "a calculated one from the Materials Project"}, "ground_state": {"method": "r²SCAN", "program": "dft", "energy_above_hull_meV_per_atom": 0, "band_gap_eV": 0.36, "band_gap_with_spin_orbit_eV": 0.33, "magnetic_order": "none"}, "notes_on_the_results": {"notes": ["On 343 k-points, with the screening and the empty bands cut off at 100 eV, G₀W₀'s gap is an unconverged 0.76 eV between the final edge states. Extrapolating the mesh, from 128 and 343 points, changes that by 0.00 eV. The DFT code's own correction for the incomplete basis, taken from two further runs on that finer mesh, one without it and one with it and with the program's own choice of bands and screening cutoff, changes it by −0.30 eV. An edge lies between the mesh's points, where the correction is interpolated. The numerical error is about ±0.25 eV, mostly from the basis. The basis's share of that error isn't measured for this crystal, but is taken as 40% of the correction, and at least 0.25 eV.", "An edge lies at a k-point that only the coarser mesh has, so the gap with bare exchange isn't given.", "The compact d levels of Ni converge very slowly with the basis in GW, so where they form a band edge, the gap rests on the DFT code's correction for that basis, and may be off by a few tenths of an eV.", "As is usual, this G₀W₀ takes only the self-energy's diagonal, and linearises the quasiparticle equation. The weights Z are from the runs without the basis correction.", "The DFT code gives the quasiparticle levels and their correction for the basis, and our own scripts extrapolate them in k-points and interpolate them onto a denser mesh of k-points."]}, "run_times": {"this_property": ["G₀W₀@r²SCAN quasiparticle energies with their ground state, 2 runs (3 atoms, 149 bands, 100 eV screening cutoff): 12 s (128 k-points) and 31 s (7×7×7 k-mesh) on 4 vCPUs (AMD EPYC).", "r²SCAN single point with band energies, 2 runs (3 atoms, 7×7×7 k-mesh): 5 s (bands at 1 k-point) and 6 s (bands at 25 k-points) on 4 vCPUs (AMD EPYC).", "G₀W₀@r²SCAN quasiparticle energies without the basis correction, with their ground state (3 atoms, 7×7×7 k-mesh, 149 bands, 100 eV screening cutoff): 25 s on 4 vCPUs (Intel Xeon).", "G₀W₀@r²SCAN quasiparticle energies with the basis correction, with their ground state (3 atoms, 7×7×7 k-mesh, 111 bands, 100 eV screening cutoff): 28 s on 4 vCPUs (Intel Xeon).", "r²SCAN+SOC single point with band energies (3 atoms, 7×7×7 k-mesh, with a search for the band edges over many further k-points): 10 s on 4 vCPUs (AMD EPYC).", "Together these used 7.8 vCPU-minutes."]}}